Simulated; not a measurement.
{"formula": "BaCa2Ag2", "space_group": "P2_1/m", "property": "Bader charges", "method": {"name": "r²SCAN, with Bader's analysis of the density", "program": "our DFT code", "known_error": "In our tests on over 100 crystals, our DFT code's and VASP's mean charges of an element differed by 0.01 e in the median, and by about 0.3 e at most, in perchlorates, where our DFT code's match a calculation with all the electrons."}, "notes": ["Sites are numbered by element in the order of the structure's list, and are given only where an element's atoms differ by 0.05 e or more.", "A Bader charge is not an oxidation state: in a salt it's usually smaller, and in an alloy it also counts how the atoms share the space.", "Our own script averages the atoms' charges, and gives any maximum of the density on a bond between two like atoms of a non-metal or metalloid to those atoms.", "Electrons between the atoms, as in an electride, count as an atom's unless the density has a maximum there."], "structure": {"cell": {"a": 5.721, "b": 5.061, "c": 12.022, "beta": 102.72}, "sites": [["Ba", "2e", 0.2537, 0.25, 0.2314], ["Ca", "2e", 0.308, 0.25, 0.8898], ["Ca", "2e", 0.7718, 0.25, 0.5122], ["Ag", "2e", 0.3294, 0.25, 0.6337], ["Ag", "2e", 0.8566, 0.25, 0.9844]], "relaxed_in": "r²SCAN", "starting_structure": "a calculated one from the Alexandria database"}, "values": {"mean_charges_e": {"Ba": 1.06, "Ca": 1.25, "Ag": -1.78}, "charges_of_unlike_sites_e": {"Ca1": 1.28, "Ca2": 1.22, "Ag1": -2.13, "Ag2": -1.43}, "mean_basin_volumes_Å3": {"Ba": 35.1, "Ca": 18.8, "Ag": 48.5}}, "ground_state": {"method": "r²SCAN", "program": "our DFT code", "energy_above_hull_meV_per_atom": 51, "magnetic_order": "none"}, "run_times": {"this_property": ["Our DFT code, r²SCAN single point with Bader charges (10 atoms, 270 k-points): 13 s on 16 vCPUs (Intel Xeon)."]}}